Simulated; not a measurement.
{"formula": "Ba2LaTaO6", "space_group": "C2/m", "property": "band gap", "method": {"name": "HSE06, without phonons or spin–orbit coupling, but for the values that name the coupling", "program": "dft", "known_error": "In our tests on 35 oxides of early transition metals to which it gave over 4 eV, HSE06's gap was always wider than the measured one, mostly an edge of absorption, by 1.0 eV on average."}, "notes": ["HSE06's band edges were sought on its k-mesh, at points where the ground state's bands lie at or near their edges, and where its own levels pointed to a narrower gap. So a place that symmetry doesn't fix is usually taken from those bands, and is only rough.", "The change that spin–orbit coupling makes to the gap is from HSE06 made self-consistent with it.", "Coordinates of k are in the reciprocal axes of the conventional cell."], "values": {"band_gap_eV": 5.11, "gap_type": "indirect", "valence_top_at": "near k = (0.68, 0.3, −0.59)", "conduction_bottom_at": "Γ", "least_direct_gap_eV": 5.21, "least_direct_gap_at": "zone-boundary point k = (1, 0, 0)", "band_gap_with_spin_orbit_eV": 5.08, "least_direct_gap_with_spin_orbit_eV": 5.21}, "structure": {"cell": {"a": 10.533, "b": 6.095, "c": 6.169, "beta": 125.15}, "sites": [["Ba", "4i", 0.2479, 0, 0.7412], ["La", "2a", 0, 0, 0], ["Ta", "2d", 0, 0.5, 0.5], ["O", "4i", 0.2738, 0, 0.2024], ["O", "8j", 0.0394, 0.269, 0.3145]], "relaxed_in": "r²SCAN", "starting_structure": "a calculated one from the Materials Project"}, "ground_state": {"method": "r²SCAN", "program": "dft", "energy_above_hull_meV_per_atom": 0, "band_gap_eV": 4.13, "band_gap_with_spin_orbit_eV": 4.12, "magnetic_order": "none"}, "run_times": {"this_property": ["HSE06 single point with band energies, 2 runs (10 atoms, 3×3×3 k-mesh): 23 s (bands at 2 k-points) and 56 s (bands at 8 k-points) on 16 vCPUs (AMD EPYC).", "HSE06+SOC single point with band energies (10 atoms, 3×3×3 k-mesh, bands at 2 k-points): 1.9 min on 16 vCPUs (AMD EPYC).", "Together these used 51 vCPU-minutes."]}}